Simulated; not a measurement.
{"formula": "BaCuMnS3", "space_group": "Cmcm", "property": "electric field gradients and quadrupole couplings", "method": {"name": "r²SCAN", "program": "dft", "known_error": "In our tests on 74 crystals, none a known magnet or with a U, 83 quadrupole couplings lay typically 10% from the measured ones, but small ones can be far off, and in four salts with nearly degenerate d orbitals Fe's Mössbauer splittings were mostly 1.6 to 3 times too large."}, "notes": ["The gradients are for atoms at rest. Vzz is the tensor's principal value of largest size. A coupling is the size of eQVzz/h, for the isotope's tabulated quadrupole moment Q (Stone, IAEA, INDC(NDS)-0833, 2021). A site's number counts its element's sites in the structure's order.", "The gradients are those of the magnetic state, whose order, uneven filling of the orbitals or slight distortion can give a site a gradient or an asymmetry that the structure's symmetry forbids. Where it makes a site's atoms differ, the largest is given. An NQR line leaves out the hyperfine field of that order, which would split it.", "The remaining notes are on the crystal's structure and ground state.", "Without a U, r²SCAN can turn an insulating sulfide or selenide with moments into a metal, as r²SCAN did GaV₄S₈ in our tests, though most such metals had no gap in HSE06 either.", "r²SCAN can give a metal moments that are too large, or that the real one lacks, and can choose the wrong order."], "caution": "Some of these results are doubtful; see the notes after them.", "structure": {"cell": {"a": 3.878, "b": 13.329, "c": 9.568}, "sites": [["Ba", "4c", 0, 0.2534, 0.25], ["Cu", "4c", 0, 0.535, 0.25], ["Mn", "4a", 0, 0, 0], ["S", "4c", 0, 0.9433, 0.25], ["S", "8f", 0, 0.3749, 0.5473]], "relaxed_in": "r²SCAN", "starting_structure": "a calculated one from the Open Quantum Materials Database"}, "values": {"sites": {"Ba": {"Vzz_1e21_V_per_m2": 6.94, "asymmetry": 0.05, "isotope": "137Ba", "quadrupole_coupling_size_MHz": 39.6, "highest_NQR_line_MHz": 19.8}, "Cu": {"Vzz_1e21_V_per_m2": -1.56, "asymmetry": 0.01, "Vzz_axis": "along c", "isotope": "63Cu", "quadrupole_coupling_size_MHz": 8.28, "highest_NQR_line_MHz": 4.14}, "Mn": {"Vzz_1e21_V_per_m2": 1.77, "asymmetry": 0.55, "isotope": "55Mn", "quadrupole_coupling_size_MHz": 14.1, "highest_NQR_line_MHz": 4.03}, "S1": {"Vzz_1e21_V_per_m2": 5.45, "asymmetry": 0.55, "isotope": "33S", "quadrupole_coupling_size_MHz": 9.14, "highest_NQR_line_MHz": 4.8}, "S2": {"Vzz_1e21_V_per_m2": -3.55, "asymmetry": 0.56, "isotope": "33S", "quadrupole_coupling_size_MHz": 5.96, "highest_NQR_line_MHz": 3.13}}}, "ground_state": {"method": "r²SCAN", "program": "dft", "energy_above_hull_meV_per_atom": 48, "magnetic_order": "ferromagnetic"}, "notes_on_the_results": {"notes": ["By Löwdin's projections, Cu's d orbitals hold 9.69 electrons, and dxy + dx²−y² − (dxz + dyz)/2 − dz² is 0.00, with z along the axis of Vzz. These counts move charge from anions to cations, so they compare only between sites with like neighbours, and to about 0.03 electron. A positive imbalance makes Vzz more positive, but uneven p orbitals, which aren't counted, often outweigh it.", "At Ba, Mn, S1 and S2, a coarser mesh of k-points may change the gradient by up to a quarter, or by 0.04 × 10²¹ V/m² where it is small."]}, "run_times": {"this_property": ["r²SCAN single point with electric field gradients, 2 runs (12 atoms, spin-polarised): 43 s (432 k-points) and 58 s (864 k-points) on 16 vCPUs (AMD EPYC).", "r²SCAN single point (12 atoms, 432 k-points, spin-polarised): 56 s on 16 vCPUs (AMD EPYC).", "Together these used 42 vCPU-minutes."]}}